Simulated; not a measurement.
{"formula": "MnAsSe", "space_group": "Pmn2_1", "property": "plasma frequency and Fermi velocity", "method": {"name": "r²SCAN", "program": "The DFT code and BoltzTraP2 26.3.1", "known_error": "In our tests on 28 metals, its plasma frequencies missed the measured ones by 13% in the median and were mostly too high, most of all in the magnets Fe and FeSn, at 1.7 and 2.6 times the measured."}, "notes": ["BoltzTraP2 interpolated the bands from 396 irreducible k-points. The sums over the Fermi surface are at 300 K, without spin–orbit coupling. The plasma frequency is Drude's, unscreened. All electrons are taken to have one mean free path λ, which isn't calculated. Correlations that make electrons heavier are left out.", "These are the figures of the magnetic order that is given, and can change much with that order.", "The remaining notes are on the crystal's structure and ground state.", "r²SCAN can give a metal moments that are too large, or that the real one lacks, and can choose the wrong order.", "r²SCAN's large moments on Mn made several metals' volumes over 5% too large in our tests."], "caution": "The crystal's structure or ground state is in some doubt; see the notes after the results.", "values": {"plasma_frequency_eV": 2.5, "rms_fermi_velocity_1e5_m_per_s": 3.91, "resistivity_times_mean_free_path_1e-16_ohm_m2": 34.2, "lowest_plasma_frequency_eV": 2.1, "highest_plasma_frequency_eV": 2.75, "resistivity_times_mean_free_path_along_best_axis_1e-16_ohm_m2": 27.7, "resistivity_times_mean_free_path_along_worst_axis_1e-16_ohm_m2": 40.8}, "structure": {"cell": {"a": 3.822, "b": 5.132, "c": 6.274}, "sites": [["Mn", "2a", 0, 0.2527, 0], ["As", "2a", 0, 0.4442, 0.3793], ["Se", "2a", 0, 0.0663, 0.614]], "relaxed_in": "r²SCAN", "starting_structure": "a calculated one from the Alexandria database"}, "ground_state": {"method": "r²SCAN", "program": "dft", "energy_above_hull_meV_per_atom": 168, "magnetic_order": "antiferromagnetic"}, "notes_on_the_results": {"notes": ["The plasma frequency is 2.75 eV along a, 2.59 along c and 2.10 along b, with a root mean square of 2.50. On their own k-mesh, these sums have 0.32 states per eV and atom at the Fermi level.", "The resistivity times λ is 27.7 × 10⁻¹⁶ Ω m² along a, 36.9 along c and 40.8 along b, with a harmonic mean of 34.2.", "The remaining notes are on the crystal's structure and ground state.", "The crystal's relaxation moved far from the starting structure."]}, "run_times": {"this_property": ["r²SCAN single point with band energies, 5 runs (12 atoms, 352 k-points, spin-polarised): from 31 s (bands at 70 k-points) to 82 s (bands at 320 k-points) on 16 vCPUs (AMD EPYC), summing to 5.0 min.", "BoltzTraP2, band interpolation and Boltzmann transport, 3 runs (12 atoms, 8 bands): from 5 s (70 irreducible k-points) to 5 s (396 irreducible k-points) on 4 vCPUs (AMD EPYC), summing to 15 s.", "Together these used 80 vCPU-minutes."]}}